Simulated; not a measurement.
{"title": "H(g) + H* → H₂(g), at a surface Si atom on H-covered Si(001)-2×1, with one C atom just under the site", "sort": "abstraction by a radical", "process": "epitaxy on Si from the vapour, or its doping, pretreatment or contamination", "equation": "H(g) + H* → H₂(g)", "surface": "H-covered Si(001)-2×1, with one C atom just under the site: rows of dimers, eight to a cell. Each dangling bond bears H. The site is a surface Si atom. In the equation, * marks a group on the surface.", "molecules": ["atomic hydrogen"], "series": [{"series": "abstraction by a radical, as a guest atom changes (reaction: H(g) + H* → H₂(g); crystal: Si; face: (001)-2×1; cover of the other sites: H; at a surface Si atom)", "what_changes": "a guest atom", "here": "with one C atom just under the site"}], "method": {"slab": "The slab has 7 atomic layers, and was built at the bulk's r²SCAN+rVV10 lattice constants. Its lowest two layers are held, as is the underside's ending of H. The top's reconstruction and cover were chosen, and weren't tested against others. For this record DFT relaxed all but the 64 held atoms of the slab's 160 (Si₁₁₁CH₄₈), in a periodic cell of 15.37 by 15.37 Å at 90° (2.36 nm²) that is 25 Å high.", "dft": "Plane-wave PAW DFT in our DFT code, with a cutoff of 510 eV (around which the plane waves fade out), the single k-point (0.25, 0.25), Gaussian smearing of 0.02 eV and a dipole correction. Each gas is one molecule in a box, at the same cutoff. Structures were converged on r²SCAN+rVV10's own forces, to 0.03 eV/Å unless a doubt says otherwise, by our optimiser, in which a learned potential only chooses the next point. Each energy is then a single point with a search for lower electronic states, magnetic ones included. The values in HSE06-D3(BJ), rev-vdW-DF2, RPBE and ωB97M-V are such single points on r²SCAN+rVV10's structures, and not those methods' own minima or saddles. RPBE has no dispersion term, so can put a state that dispersion binds, as it does a large adsorbed molecule, far too high.", "search": "Paths were searched with the potential PET-MAD (PET-MAD-S 1.6, learned from r²SCAN without spin), with D3(BJ) added. From 1 choice of reacting atoms it relaxed 240 poses with the bonds half made, tried to climb from 19 of them to saddles, and drove the bonds from 30 other starts, and found 30 paths, repeats included. One of the lowest paths was then tried in DFT. A lower path, or another reaction altogether, may exist. Any barrier between the gas and the path's start wasn't searched for in DFT.", "clusters": "A value “on a cluster” is the slab's in ωB97M-V, plus the named method's less ωB97M-V's on CH11Si3, which is cut from each structure around the reacting atoms, with H on its 8 cut bonds. A gas is its own cluster. Those runs are our DFT code's, all-electron and scalar-relativistic, with the functionals in x2c-TZVPPall with added diffuse functions, and with no counterpoise correction. CCSD(T) is on restricted Hartree–Fock orbitals, with a frozen core and frozen natural orbitals, in x2c-TZVPPall, and MP2 adds the step to x2c-QZVPPall with diffuse functions, without extrapolating. Whatever the cluster leaves out, such as most of a molecule's binding by dispersion, stays the hybrid's. As a test of the cut, the change from r²SCAN+rVV10 to ωB97M-V in the reaction energy differs by 0.02 eV between cluster and slab, or 1% of that value.", "zero_point_terms": "They are harmonic, from the vibrations of 7 atoms at and around the reacting bonds, with all the others held. Each is for r²SCAN+rVV10's own states, and needn't suit a method whose value is between others.", "warnings": "The optimiser's points go through the program's interface for dynamics, which can warn of a trajectory's energy whenever the search jumps to an unrelated structure. A real change of electronic state at a given structure shows against its single point, and is then listed as a doubt."}, "known_errors": ["This sort of step missed our check against measurements. Against 3 measured activation energies for an H atom to take hydrogen from silicon or diamond, with zero-point terms added and the lowest of our mechanisms for each, r²SCAN+rVV10 was off by 0.15 eV on average (131% of their mean size), and too low in each. Most of that error is diamond's, as silicon has almost no barrier.", "In 94 random steps of this kind, a second search with two to four times the tries found a path more than 0.1 eV lower, or one with no barrier, in 6, where barriers averaged 1.0 eV. Six slower ones hadn't ended, and neither search can find a mechanism that wasn't among its routes.", "On our structures, mostly of non-metals, VASP's single points repeated 133 of r²SCAN+rVV10's barriers to 0.008 eV on average (1% of their mean size), and 159 reaction energies to 0.012 eV (1%). A finer k-mesh moved such values by under 0.01 eV on average (under 1%), and by 0.17 eV at most.", "Energies are electronic ones, extrapolated to no smearing, with no zero-point, thermal or entropy terms and no spin–orbit coupling. They hold for this slab and coverage, and the slab's size wasn't varied for this case."], "reacting_bonds": {"site_and_mechanism": "the radical bonds to the H atom", "bonds_to_form": ["H161–H159"], "bonds_to_break": ["Si11–H159"]}, "outcome": "No barrier was found along this path. DFT followed it downhill to the reacted state. It starts 0.07 eV below the reactants apart, with the gas's nearest atom 1.9 Å from one of the surface's. That took a rough scan of the bonds' lengths out of a shallow minimum, which rose by no more than 0.01 eV. The path's largest rise is from the path's end to the products apart.", "values": [{"quantity": "barrier from the path's start to its end", "definition": "No saddle was found, in r²SCAN+rVV10. The other methods didn't test that.", "eV": {"r²SCAN+rVV10": 0.0}}, {"quantity": "largest rise", "definition": "Each method's own largest rise from one state to a later one, between the reactants and the products, among the states that it calculated. In r²SCAN+rVV10 it's from the path's end to the products apart.", "eV": {"r²SCAN+rVV10": 0.03, "CCSD(T) on a cluster": 0.06, "HSE06-D3(BJ)": 0.07, "rev-vdW-DF2": 0.05, "RPBE": 0.09, "ωB97M-V": 0.07}, "agreement": "The slab's 4 methods with dispersion span 0.04 eV.", "zero_point_term_to_add_eV": {"r²SCAN+rVV10": -0.04}}, {"quantity": "adsorption energy", "definition": "The energy of the path's start less that of the reactants apart. It's negative where the gas binds, before it reacts. Only places near the reacting sites were searched.", "eV": {"r²SCAN+rVV10": -0.07, "CCSD(T) on a cluster": 0.03, "HSE06-D3(BJ)": 0.0, "rev-vdW-DF2": -0.07, "RPBE": 0.09, "ωB97M-V": 0.07}, "agreement": "The slab's 4 methods with dispersion disagree on the sign, and span 0.14 eV. RPBE, without dispersion, has the opposite sign to r²SCAN+rVV10. CCSD(T) on a cluster has the opposite sign to r²SCAN+rVV10.", "zero_point_term_to_add_eV": {"r²SCAN+rVV10": 0.01}}, {"quantity": "reaction energy", "definition": "The energy of the products apart less that of the reactants apart. It's negative where the step releases energy. The surface after was relaxed from this path's end, and may not be in its lowest form.", "eV": {"r²SCAN+rVV10": -1.08, "CCSD(T) on a cluster": -0.95, "HSE06-D3(BJ)": -0.97, "rev-vdW-DF2": -1.2, "RPBE": -1.16, "ωB97M-V": -0.89}, "agreement": "The slab's 4 methods with dispersion agree on the sign, and span 0.31 eV, or 29% of r²SCAN+rVV10's value. RPBE, without dispersion, has the same sign as r²SCAN+rVV10.", "zero_point_term_to_add_eV": {"r²SCAN+rVV10": 0.05}}, {"quantity": "reaction energy before anything leaves", "definition": "The energy of the path's end less that of the reactants apart.", "eV": {"r²SCAN+rVV10": -1.11, "CCSD(T) on a cluster": -1.01, "HSE06-D3(BJ)": -1.04, "rev-vdW-DF2": -1.25, "RPBE": -1.14, "ωB97M-V": -0.94}, "agreement": "The slab's 4 methods with dispersion agree on the sign, and span 0.31 eV, or 28% of r²SCAN+rVV10's value. RPBE, without dispersion, has the same sign as r²SCAN+rVV10.", "zero_point_term_to_add_eV": {"r²SCAN+rVV10": 0.1}}, {"quantity": "desorption energy of what leaves", "definition": "The energy of the products apart less that of the path's end. It includes the surface's relaxation afterwards, and no barrier to it was searched for.", "eV": {"r²SCAN+rVV10": 0.03, "CCSD(T) on a cluster": 0.06, "HSE06-D3(BJ)": 0.07, "rev-vdW-DF2": 0.05, "RPBE": -0.02, "ωB97M-V": 0.05}, "agreement": "The slab's 4 methods with dispersion agree on the sign, and span 0.04 eV.", "zero_point_term_to_add_eV": {"r²SCAN+rVV10": -0.04}}], "notes": ["HSE06-D3(BJ)'s values are less sure, since the program warned of the path's end and the surface after the step (dispersion reference change)."], "states": {"about": "All of these are r²SCAN+rVV10's, unless a key names another method. An atom's number is its place in the cell, and a bonded neighbour is any atom within about 1.3 times the sum of the covalent radii, which at a saddle can be a mere contact. Energies count from the surface before the step, with any arriving gas far away. Stiff vibrations are the harmonic ones above 1300 cm⁻¹, of the atoms around the reacting bonds alone. Bader's charges are left out where their basins were doubtful, and on a slab with covalent bonds between like atoms, where their signs can mislead. Löwdin's are on another scale, and are too positive by the electrons that their orbitals miss, as their mean shows. Atoms' moments are Hirshfeld's. A slab's gap and edges are those of the whole thin slab at its k-points, surface states and underside included, so they aren't the material's own. Those points omit Γ, so they can overstate even the slab's gap, and serve only to compare states. Where a molecule has no bound empty level, its LUMO is a state of its box. The dipole is the whole cell's, and is positive where its positive end is on top.", "in_order": [{"state": "the surface before the step", "is": "a minimum", "lengths_Å": {"Si11–H159": 1.49}, "stiff_vibrations_per_cm": [2153, 2160], "bonded_neighbours_Å": {"Si11": "H159 1.49, C23 1.97, Si27 2.40, Si12 2.43", "H159": "Si11 1.49"}, "loewdin_charges_e": {"Si11": 0.41, "H159": -0.06, "mean of all atoms": 0.04}, "gap_eV": {"r²SCAN+rVV10": 1.84, "HSE06-D3(BJ)": 2.3}, "band_edges_from_the_vacuum_eV": {"r²SCAN+rVV10": {"highest_filled": -5.36, "lowest_empty": -3.52}, "HSE06-D3(BJ)": {"highest_filled": -5.61, "lowest_empty": -3.31}}, "dipole_e_Å": 0.21}, {"state": "the arriving gas", "is": "an atom of H", "bonded_neighbours_Å": {"H161": "none"}, "loewdin_charges_e": {"H161": 0.0, "mean of all atoms": 0.0}, "moments_muB": {"molecule": 1.0, "H161": 1.0}}, {"state": "the path's start", "is": "a minimum", "energy_eV": -0.07, "lengths_Å": {"H161–H159": 1.87, "Si11–H159": 1.5}, "stiff_vibrations_per_cm": [2048, 2159], "bonded_neighbours_Å": {"Si11": "H159 1.50, C23 1.96, Si27 2.40, Si12 2.43", "H159": "Si11 1.50", "H161": "none"}, "loewdin_charges_e": {"Si11": 0.41, "H159": -0.07, "H161": -0.02, "mean of all atoms": 0.04}, "moments_muB": {"cell": 1.0, "H161": 0.82}, "gap_eV": {"r²SCAN+rVV10": 1.83, "HSE06-D3(BJ)": 2.3}, "dipole_e_Å": 0.15}, {"state": "the path's end", "is": "a minimum", "energy_eV": -1.11, "lengths_Å": {"H161–H159": 0.74, "Si11–H159": 3.51}, "stiff_vibrations_per_cm": [2161, 4390], "bonded_neighbours_Å": {"Si11": "C23 1.97, Si27 2.40, Si12 2.42", "H159": "H161 0.74", "H161": "H159 0.74"}, "loewdin_charges_e": {"Si11": 0.27, "H159": 0.03, "H161": 0.04, "mean of all atoms": 0.04}, "moments_muB": {"cell": 1.0, "Si11": 0.58}, "gap_eV": {"r²SCAN+rVV10": 1.28, "HSE06-D3(BJ)": 1.61}, "dipole_e_Å": 0.2}, {"state": "the surface after the step", "is": "a minimum", "stiff_vibrations_per_cm": [2160], "bonded_neighbours_Å": {"Si11": "C23 1.97, Si27 2.39, Si12 2.42"}, "loewdin_charges_e": {"Si11": 0.27, "mean of all atoms": 0.04}, "moments_muB": {"cell": 1.0, "Si11": 0.59}, "gap_eV": {"r²SCAN+rVV10": 1.28, "HSE06-D3(BJ)": 1.62}, "band_edges_from_the_vacuum_eV": {"r²SCAN+rVV10": {"highest_filled": -5.08, "lowest_empty": -3.8}, "HSE06-D3(BJ)": {"highest_filled": -5.26, "lowest_empty": -3.65}}, "dipole_e_Å": 0.2}, {"state": "the leaving gas", "is": "a molecule of H₂", "lengths_Å": {"H161–H159": 0.74}, "stiff_vibrations_per_cm": [4429], "bonded_neighbours_Å": {"H159": "H161 0.74", "H161": "H159 0.74"}, "loewdin_charges_e": {"H159": 0.04, "H161": 0.04, "mean of all atoms": 0.04}, "homo_lumo_gap_eV": {"r²SCAN+rVV10": 10.91, "HSE06-D3(BJ)": 11.48}}]}, "structures": {"about": "Positions in Å of the reacting groups and the atoms that hold them, with the vacuum along +z. The slab is periodic in its plane, so two bonded atoms may be printed a cell apart. The minima and saddles are r²SCAN+rVV10's.", "the path's start": "Si11 8.26 7.34 14.60; Si12 10.66 7.61 14.90; C23 7.90 5.76 13.49; Si27 7.75 9.51 13.71; H159 7.63 7.12 15.95; H161 8.36 6.33 17.47", "the path's end": "Si11 8.29 7.35 14.58; Si12 10.67 7.61 14.90; C23 7.89 5.76 13.48; Si27 7.74 9.51 13.72; H159 6.19 6.23 17.16; H161 5.58 6.00 17.50"}, "run_times": ["relaxations with the learned potential PET-MAD and D3(BJ) (160 atoms): 36 s on 8 vCPUs (AMD EPYC).", "search for the step's paths with the learned potential PET-MAD and D3(BJ), 2 runs (161 atoms): 964 to 1,631 s each on 16 vCPUs (AMD EPYC, Intel Xeon).", "r²SCAN+rVV10 relaxation in our DFT code, with the learned potential PET-MAD choosing the steps, 3 runs (159 to 160 atoms): 51 to 312 s each on 16 vCPUs (AMD EPYC).", "r²SCAN+rVV10 single point in our DFT code, with a search for lower electronic states, 5 runs (159 to 161 atoms): 89 to 305 s each on 16 vCPUs (AMD EPYC).", "r²SCAN+rVV10 relaxation of a molecule in our DFT code, with the learned potential PET-MAD choosing the steps, 3 runs (1 to 2 atoms): 16 to 35 s each on 8 vCPUs (AMD EPYC).", "r²SCAN+rVV10 single point of a molecule in our DFT code, with a search for lower electronic states, 3 runs (1 to 2 atoms): 24 to 34 s each on 8 vCPUs (AMD EPYC).", "r²SCAN+rVV10 search for saddles and their ends in our DFT code, with the learned potential PET-MAD choosing the steps, 2 runs (161 atoms): 1,341 to 2,558 s each on 16 vCPUs (AMD EPYC).", "search for the lowest product with the learned potential PET-MAD and D3(BJ) (161 atoms): 160 s on 16 vCPUs (AMD EPYC).", "rev-vdW-DF2 single point of a molecule in our DFT code, with a search for lower electronic states, 3 runs (1 to 2 atoms): 10 to 16 s each on 8 vCPUs (AMD EPYC).", "RPBE single point of a molecule in our DFT code, with a search for lower electronic states, 3 runs (1 to 2 atoms): 7 to 9 s each on 8 vCPUs (AMD EPYC, Intel Xeon).", "HSE06-D3(BJ) single point of a molecule in our DFT code, with a search for lower electronic states, 3 runs (1 to 2 atoms): 8 to 15 s each on 8 vCPUs (AMD EPYC, Intel Xeon).", "ωB97M-V single point of a molecule in our DFT code, with a search for lower electronic states, 3 runs (1 to 2 atoms): 18 to 44 s each on 8 vCPUs (AMD EPYC).", "rev-vdW-DF2 single point in our DFT code, with a search for lower electronic states, 2 runs (159 to 160 atoms): 76 to 96 s each on 16 vCPUs (AMD EPYC).", "RPBE single point in our DFT code, with a search for lower electronic states, 2 runs (159 to 160 atoms): 45 to 99 s each on 16 vCPUs (AMD EPYC).", "HSE06-D3(BJ) single point in our DFT code, with a search for lower electronic states, 2 runs (159 to 160 atoms): 20 to 24 s each on one H200.", "ωB97M-V single point in our DFT code, with a search for lower electronic states, 2 runs (159 to 160 atoms): 62 to 63 s each on one H200.", "r²SCAN+rVV10 force constants by finite differences in our DFT code, 5 runs (159 to 161 atoms): 414 to 1,769 s each on 16 vCPUs (AMD EPYC).", "r²SCAN+rVV10 force constants by finite differences in our DFT code, 3 runs (1 to 2 atoms): 24 to 43 s each on 8 vCPUs (AMD EPYC, Intel Xeon).", "rev-vdW-DF2 single points on 3 structures in our DFT code, with a search for lower electronic states (161 atoms): 350 s on 16 vCPUs (AMD EPYC).", "RPBE single points on 3 structures in our DFT code, with a search for lower electronic states (161 atoms): 380 s on 16 vCPUs (AMD EPYC).", "HSE06-D3(BJ) single points on 3 structures in our DFT code, with a search for lower electronic states (161 atoms): 65 s on one H200.", "ωB97M-V single points on 3 structures in our DFT code, with a search for lower electronic states (161 atoms): 341 s on one H200.", "single points of a molecule or a capped cluster in HSE06-D3(BJ), ωB97M-V, r²SCAN+rVV10, in a triple-zeta basis, in our DFT code, 6 runs (1 to 15 atoms): 3 to 16 s each on 8 vCPUs (AMD EPYC, Intel Xeon).", "CCSD(T) of a molecule or a capped cluster in a triple-zeta basis, with MP2 in a quadruple-zeta one, in our DFT code, 6 runs (1 to 15 atoms): 2 to 380 s each on 8 vCPUs (AMD EPYC, Intel Xeon)."]}